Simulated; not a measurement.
{"formula": "CaLaFeWO6", "space_group": "P1", "property": "magnetic ground state among collinear orders", "method": {"name": "r²SCAN+U (U = 2.5 eV on Fe and 3 eV on W)", "program": "dft", "known_error": "On oxides and halides with a U in our tests, it told rightly whether a magnet has a net moment or is an antiferromagnet in 158 of 184, missed measured ordered moments by 0.3 μB on average, and gave an order to 10 of 11 that really have none. Its competing phases and elements may have used one too. Put on one zero, their energies agreed within 0.13 meV per atom in nine of ten, but about one magnetic run in fifty ended in another state."}, "notes": ["The moments are spins alone, and a site's is that within a sphere whose radius is about 0.4 of its atom's shortest bond. That holds only a third to three quarters of a 4d or 5d ion's spin.", "A label such as Fe1 counts that element's sites, in the structure's order.", "The values with spin–orbit coupling rest on a further run, with no atom moved and the spins started along c. All the others leave it out.", "The gap in r²SCAN+U may be too narrow, but a U on Mo or W can also open a gap in a crystal that is really a metal.", "The magnetic orders were compared without spin–orbit coupling, which is strong on W, and can change which is lowest."], "caution": "Some of these results are doubtful; see the notes after them.", "structure": {"cell": {"a": 5.549, "b": 5.737, "c": 7.852, "alpha": 90.44, "beta": 90.44, "gamma": 91.84}, "sites": [["Ca", "1a", 0, 0, 0], ["Ca", "1a", 0.49, 0.3884, 0.4944], ["La", "1a", 0.4642, 0.4913, 0], ["La", "1a", 0.9483, 0.8971, 0.5006], ["Fe", "1a", 0.4726, 0.9445, 0.2471], ["Fe", "1a", 0.9724, 0.4453, 0.7486], ["W", "1a", 0.4714, 0.9479, 0.7497], ["W", "1a", 0.9774, 0.4418, 0.2506], ["O", "1a", 0.075, 0.4695, 0.4825], ["O", "1a", 0.1733, 0.7361, 0.1956], ["O", "1a", 0.1773, 0.746, 0.7977], ["O", "1a", 0.2634, 0.2462, 0.2027], ["O", "1a", 0.2739, 0.2251, 0.8046], ["O", "1a", 0.3798, 0.976, 0.5147], ["O", "1a", 0.5777, 0.9226, 0.9803], ["O", "1a", 0.6605, 0.6621, 0.6915], ["O", "1a", 0.6871, 0.6338, 0.2955], ["O", "1a", 0.7604, 0.1574, 0.6978], ["O", "1a", 0.7728, 0.1528, 0.2983], ["O", "1a", 0.8877, 0.4112, 0.0148]], "relaxed_in": "r²SCAN+U (U = 2.5 eV on Fe and 3 eV on W)", "starting_structure": "a calculated one from the Materials Project"}, "values": {"magnetic_order": "ferrimagnetic", "kind_of_order_is_decided_in_this_method": true, "net_moment_μB_per_formula_unit": 0.0, "site_moments_μB": {"Fe1": 3.42, "Fe2": -3.41, "W1": 0.4, "W2": -0.4}, "with_spin_orbit": {"sizes_of_spin_moments_μB": {"Fe": 3.41, "W": 0.38}}, "without_it_on_the_same_k_points": {"sizes_of_spin_moments_μB": {"Fe": 3.41, "W": 0.4}}, "list_of_orders": [{"order": "the ground state's order (spins opposed in none of the Fe1–W1 pairs at 3.90 Å, none of the Fe2–W2 pairs at 3.91 Å, all of the Fe2–W1 pairs at 3.93 Å, all of the Fe1–W2 pairs at 3.93 Å and all at 4.03 Å)", "energy_meV_per_magnetic_atom": -28}, {"order": "spins opposed in all of the Fe1–W1 pairs at 3.90 Å, none of the Fe2–W2 pairs at 3.91 Å, all of the Fe2–W1 pairs at 3.93 Å, all of the Fe1–W2 pairs at 3.93 Å and all at 4.03 Å", "energy_meV_per_magnetic_atom": -28}, {"order": "spins opposed in none of the Fe1–W1 pairs at 3.90 Å, all of the Fe2–W2 pairs at 3.91 Å, all of the Fe2–W1 pairs at 3.93 Å, all of the Fe1–W2 pairs at 3.93 Å and all at 4.03 Å", "energy_meV_per_magnetic_atom": -28}, {"order": "Fe opposed to W (spins opposed in all of the Fe1–W1 pairs at 3.90 Å, all of the Fe2–W2 pairs at 3.91 Å, all of the Fe2–W1 pairs at 3.93 Å, all of the Fe1–W2 pairs at 3.93 Å and all at 4.03 Å)", "energy_meV_per_magnetic_atom": -26}, {"order": "parallel spins", "energy_meV_per_magnetic_atom": 0}]}, "ground_state": {"method": "r²SCAN+U", "program": "dft", "energy_above_hull_meV_per_atom": 51}, "notes_on_the_results": {"notes": ["By their coarse meshes of k-points, the list's energies can be several meV off.", "The lowest calculated mixture of competing phases rests on the fitted energy of Fe, with which that metal's compounds are usually off by 0.1 eV for each of its atoms, and seldom by over 0.3. Alloys and other metal-rich compounds of Fe are left out in r²SCAN+U, and one of them might lower the mixture.", "Its opposed Fe and W moments are equal, as in an antiferromagnet, and it counts as ferrimagnetic only because no symmetry relates their sites. Spins are parallel out to 3.91 Å, and opposed in all of the Fe1–W2 pairs at 3.93 Å and in all of the Fe2–W1 pairs at 3.93 Å. The pairs that O bridges at over 140° are Fe–O–W at 3.93 Å (145 to 151°), half opposed; and Fe–O–W at 4.02 to 4.08 Å (148 to 151°), all opposed.", "This is the lowest state found from 33 collinear starts. The list's distances and energies, per Fe or W atom, are from rougher runs with fewer k-points, on the structure relaxed from parallel spins. With the two compared states relaxed and with the full k-points, this state lies 30 meV per Fe or W atom below parallel spins. The list leaves out further states, from −23 up.", "The electrons with a U may settle in several states, and this is the lowest that a search found in this cell."]}}